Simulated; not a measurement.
{"formula": "CaAgAu2Ga2", "space_group": "P-3m1", "property": "Mössbauer parameters", "of": {"nucleus": "197Au"}, "method": {"name": "r²SCAN", "program": "dft", "known_error": "Those of linear gold(I) were 11 to 38% too small, and those of square-planar gold(III) up to 1.9 mm/s off, most of all where the measured one is near zero."}, "notes": ["Spin–orbit coupling is left out, which can move the gradients at and beside Au. In our tests it moved some heavy elements' by next to nothing, and Bi's in Bi₂Se₃ by over half.", "The line was fitted to shifts from −1.47 to +2.45 mm/s, so one outside that range may be further off."], "structure": {"cell": {"a": 4.463, "c": 6.825}, "sites": [["Ca", "1a", 0, 0, 0], ["Ag", "1b", 0, 0, 0.5], ["Au", "2d", "1/3", "2/3", 0.2865], ["Ga", "2d", "1/3", "2/3", 0.7053]], "relaxed_in": "r²SCAN", "starting_structure": "a calculated one from the Alexandria database"}, "values": {"sites": {"Au": {"isomer_shift_mm_per_s": null, "quadrupole_splitting_mm_per_s": 1.69, "Vzz_1e21_V_per_m2": 15.9, "asymmetry": 0, "Vzz_axis": "along c (towards a neighbouring Ga)"}}}, "ground_state": {"method": "r²SCAN", "program": "dft", "energy_above_hull_meV_per_atom": 18, "magnetic_order": "none"}, "notes_on_the_results": {"notes": ["The parameters are for atoms at rest. Velocities are for the γ ray of 77.3 keV. The splitting has the sign of eQVzz, for the ground level's tabulated quadrupole moment Q of +547 mb (Stone, IAEA, INDC(NDS)-0833, 2021).", "At Au the isomer shift comes out as +4.60 mm/s.", "By Löwdin's projections in the DFT code, Au's d orbitals hold 9.61 electrons, and dxy + dx²−y² − (dxz + dyz)/2 − dz² is −0.05, with z along the axis of Vzz. These counts move charge from anions to cations, so they compare only between sites with like neighbours, and to about 0.03 electron. A positive imbalance makes Vzz more positive, but uneven p orbitals, which aren't counted, often outweigh it.", "The isomer shift is against a source in Pt, from the density at the nucleus by a straight line that is fitted to the measured shifts of 12 sites. It misses those by nearly a fifth of their range, so the shift isn't given as a value."]}, "run_times": {"this_property": ["r²SCAN single point with electric field gradients (6 atoms, 3,600 k-points): 42 s on 4 vCPUs (Intel Xeon).", "r²SCAN single point with electric field gradients on a coarser k-mesh as a check (6 atoms, 1,960 k-points): 46 s on 4 vCPUs (Intel Xeon).", "r²SCAN single point (6 atoms, 847 k-points): 19 s on 4 vCPUs (AMD EPYC).", "Together these used 7.1 vCPU-minutes."]}}